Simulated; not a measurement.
{"formula": "CaGaNbO5", "space_group": "C2/c", "property": "band gap under pressure", "method": {"name": "r²SCAN, from cells of slightly less and more volume with the shape and atoms relaxed, at 0 K", "program": "dft", "known_error": "In our tests of r²SCAN on nine mostly stiff crystals without moments, the gap's dE/d ln V was on average 1.0 eV from the measured one and its dE/dP 7 meV per GPa, though a soft crystal's error per GPa can be many times that."}, "notes": ["The remaining notes are on the crystal's structure and ground state.", "In a wide-gap oxide of Ti, V, Nb, Ta, Mo or W, the gap in r²SCAN is typically 0 to 15% below the measured edge of absorption, by our tests."], "caution": "Some of these results are doubtful; see the notes after them.", "structure": {"cell": {"a": 6.75, "b": 9.074, "c": 7.417, "beta": 114.17}, "sites": [["Ca", "4e", 0, 0.3299, 0.25], ["Ga", "4e", 0, 0.6841, 0.25], ["Nb", "4a", 0, 0, 0], ["O", "4e", 0, 0.0715, 0.25], ["O", "8f", 0.1066, 0.2025, 0.6058], ["O", "8f", 0.1934, 0.4464, 0.9195]], "relaxed_in": "r²SCAN", "starting_structure": "a calculated one from the Alexandria database"}, "values": {"gap_slope_with_pressure_meV_per_GPa": 10.5, "gap_slope_with_log_volume_eV": -1.07, "least_direct_gap_slope_with_log_volume_eV": null, "hydrostatic_bulk_modulus_GPa": 101}, "ground_state": {"method": "r²SCAN", "program": "dft", "energy_above_hull_meV_per_atom": 29, "band_gap_eV": 3.51, "magnetic_order": "none"}, "notes_on_the_results": {"notes": ["With 2% less and more volume (steps of 0.02 in ln V), and the shape and atoms relaxed, the pressure changes by +2.12 and −1.92 GPa, which is a bulk modulus of 101 GPa. Each 1% of volume changes a by 0.66%, b by 0.15% and c by 0.39%, and the angles too.", "The r²SCAN gap changes by +25 meV when squeezed and by −18 meV when stretched, so dE/d ln V is −1.07 eV and dE/dP is 10.5 meV per GPa.", "The least direct gap changes by +24 meV when squeezed and by −15 meV when stretched. Those make no single slope. The squeezed side alone gives a dE/d ln V of −1.22 eV and the stretched side −0.76, and neither counts as a result.", "Its elastic constants didn't settle whether the structure is mechanically stable, and these results are for it with its symmetry kept."]}, "run_times": {"this_property": ["r²SCAN relaxation in a fixed cell, 9 runs (16 atoms, 192 k-points): from 15 s (3 steps) to 24 s (5 steps) on 16 vCPUs (AMD EPYC), summing to 2.9 min.", "r²SCAN single point with band energies, 3 runs (16 atoms, bands at 60 k-points): from 9 s (48 k-points) to 10 s (45 k-points) on 16 vCPUs (AMD EPYC), summing to 29 s.", "Together these used 54 vCPU-minutes."]}}